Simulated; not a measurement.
{"formula": "In4AsP3", "space_group": "Amm2", "property": "point defect", "of": {"defect": "N on P's site", "site": ["P", "4d", 0, 0.2493, 0.6208]}, "method": {"name": "r²SCAN+rVV10 supercell at one k-point, searched from several starting structures in PBEsol, corrected for its size, and set against HSE06's band edges", "program": "VASP 6.6.1, with our DFT code for the band edges and the permittivity, and pydefect 0.10.1 for the correction", "known_error": "This sort of defect wasn't checked systematically, but donors' levels deeper than 0.1 eV were 0.4 eV from measured ones on average, and anion vacancies' 0.6 eV; formation energies were 0.5 eV off for Schottky and Frenkel pairs, nearly all in halides, and a like calculation of neutral oxygen vacancies was 0.8 eV off."}, "notes": ["Charges from +2 to −2 were calculated, in a supercell of 48 atoms whose images lie 11.1 Å apart. There, at one mean-value k-point, away from Γ, VASP relaxed 16 defect structures with PBEsol, and then, with r²SCAN+rVV10, the best at each charge that the defect held. A relaxation stops, often at its first step in the second functional, once it is predicted to gain under 4 meV more in the first or 8 meV in the second, and that gain is counted. One that runs out of steps may have up to 50 meV left. The size correction (after Kumagai and Oba) uses a static permittivity of 13.1 to 13.2 by axis. Of two sites it is on the one that is lowest at a charge of 0, by 0.06 eV in PBEsol. Its other charges were started only there, and on another site its levels may differ.", "N₂ is taken as no richer than at 1000 K and 1 bar, and all else is at 0 K.", "An electron that might trap itself beside it wasn't sought. Only the nearest neighbours are listed, so longer bonds may be left out."], "caution": "Some of these results are doubtful; see the notes after them.", "structure": {"cell": {"a": 4.195, "b": 8.392, "c": 11.87}, "sites": [["In", "2a", 0, 0, 0], ["In", "2a", 0, 0, 0.4955], ["In", "4e", 0.5, 0.2456, 0.2438], ["As", "2b", 0.5, 0, 0.8704], ["P", "2b", 0.5, 0, 0.371], ["P", "4d", 0, 0.2493, 0.6208]], "relaxed_in": "r²SCAN+rVV10", "starting_structure": "a calculated one from the Materials Project"}, "values": {"host_band_gap_eV": 1.1, "stable_charges": [0], "transition_levels": [], "formation_energy_with_fermi_level_at_valence_band_top_eV": {"0": 1.56, "-1": 3.11}, "formation_energy_with_fermi_level_in_mid_gap_eV": 1.56, "growth_for_these_energies": {"favours_the_defect": "most", "chemical_potentials_from_elements_at_0_K_eV": {"N": -1.03, "P": -0.7}, "in_equilibrium_with": ["elemental In", "N₂ gas at 1000 K and 1 bar", "solid InAs from the Materials Project"]}}, "ground_state": {"method": "r²SCAN+rVV10", "program": "our DFT code", "energy_above_hull_meV_per_atom": 4, "magnetic_order": "none"}, "notes_on_the_results": {"notes": ["Aligned by the mean electrostatic potential, HSE06's valence-band top lies 0.20 eV below r²SCAN+rVV10's, and its conduction-band bottom 0.13 eV above r²SCAN+rVV10's, whose gap is 0.77 eV with the supercell's settings. Unless it is said below, a deep level stays put while those edges move, so its depth changes by that edge's shift.", "The defect is neutral at every Fermi level, with no level in the gap. No negative state was found to be stable in the gap (though the crossing (0/−1) lies only 0.44 eV inside the conduction band).", "At a charge of 0, it has 4 In at 2.25 Å, where P had 4 In at 2.56 Å.", "These energies put the crystal 4 meV per atom above its competing phases of other formulas, which is within the functional's error, so it is taken as level with them, which narrows the chemical potentials' range or fixes them.", "With the Fermi level at the valence-band top, the formation energy is 3.55 eV at a charge of +2, 4.09 eV at +1 and 5.17 eV at −2. By these runs those charges are never stable, and in a larger cell the defect may not keep them.", "The remaining notes are on the crystal's structure and ground state.", "At its size, the gap in r²SCAN+rVV10 is typically 20 to 40% too narrow, by our tests, and can be under half the real one."]}, "run_times": {"this_property": ["Our DFT code, r²SCAN single point, 2 runs (8 atoms): 9 s (54 k-points) and 14 s (225 k-points) on 4 vCPUs (AMD EPYC).", "Our DFT code, r²SCAN single point with band energies (8 atoms, 120 k-points, bands at 124 k-points): 11 s on 16 vCPUs (AMD EPYC).", "Our DFT code, r²SCAN single point with band energies, 2 runs (8 atoms, bands at 4 k-points): 7 s (96 k-points) and 10 s (120 k-points) on 4 vCPUs (AMD EPYC).", "Our DFT code, HSE06 single point with band energies (8 atoms, 105 k-points, bands at 1 k-point): 61 s on 16 vCPUs (AMD EPYC).", "Our DFT code, r²SCAN DFPT Γ-point phonons, permittivity and Born charges with their ground state (8 atoms, 225 k-points, further k-points of its own for the field's response): 78 s on 16 vCPUs (AMD EPYC).", "pydefect, finite-size charge corrections, 17 runs: 2 to 3 s each on 4 vCPUs (AMD EPYC), summing to 39 s.", "Its runs, timed or not, include those on the perfect crystal, and any on an element, but not those behind its hull of competing phases."]}}